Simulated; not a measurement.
{"formula": "CuPt2RhO6", "space_group": "Cmmm", "property": "magnetic ground state among collinear orders", "method": {"name": "r²SCAN+U (U = 3 eV on Cu)", "program": "dft", "known_error": "It can choose the wrong order, or give one to a crystal that really has none, and on three antiferromagnets of divalent Cu in our tests, r²SCAN with a U made the strongest coupling 1.3 to 1.9 times the measured one. Its competing phases and elements may have used any of our builds. Put on one zero, their energies agreed within 0.13 meV per atom in nine of ten, but about one magnetic run in fifty ended in another state."}, "notes": ["The moments are spins alone, and a site's is that within a sphere whose radius is about 0.4 of its atom's shortest bond. That holds only a third to three quarters of a 4d or 5d ion's spin.", "A label such as O1 counts that element's sites, in the structure's order.", "The values with spin–orbit coupling rest on a further run, with no atom moved and the spins started along c. All the others leave it out.", "The magnetic orders were compared without spin–orbit coupling, which is strong on Rh, and can change which is lowest."], "caution": "Some of these results are doubtful; see the notes after them.", "structure": {"cell": {"a": 7.116, "b": 10.037, "c": 3.109}, "sites": [["Cu", "2a", 0, 0, 0], ["Pt", "4f", 0.25, 0.25, 0.5], ["Rh", "2b", 0.5, 0, 0], ["O", "4j", 0, 0.1449, 0.5], ["O", "8p", 0.2002, 0.3699, 0]], "relaxed_in": "r²SCAN+U (U = 3 eV on Cu)", "starting_structure": "a calculated one from the Open Quantum Materials Database"}, "values": {"magnetic_order": "ferromagnetic", "kind_of_order_is_decided_in_this_method": false, "net_moment_μB_per_formula_unit": 1.62, "magnetisation_T": 0.17, "site_moments_μB": {"Cu": 0.62, "Rh": 0.45, "O1": 0.13, "O2": 0.04}, "spin_polarisation_at_fermi_level_percent": -87, "with_spin_orbit": {"sizes_of_spin_moments_μB": {"Cu": 0.63, "Rh": 0.28}, "net_spin_moment_μB_per_formula_unit": 1.39}, "without_it_on_the_same_k_points": {"sizes_of_spin_moments_μB": {"Cu": 0.63, "Rh": 0.29}, "net_spin_moment_μB_per_formula_unit": 1.4}, "list_of_orders": [{"order": "parallel spins", "energy_meV_per_magnetic_atom": 0}, {"order": "spins opposed in half of the Cu–Cu pairs at 3.11 Å, none of the Cu–Rh pairs at 3.56 Å and none at 5.02 Å", "energy_meV_per_magnetic_atom": 1.3}, {"order": "spins opposed in all of the Cu–Cu pairs at 3.11 Å, none of the Cu–Rh pairs at 3.56 Å and all at 5.02 Å (0.3 μB on Rh)", "energy_meV_per_magnetic_atom": 3.1}, {"order": "Cu opposed to Rh (spins opposed in none of the Cu–Cu pairs at 3.11 Å, all of the Cu–Rh pairs at 3.56 Å and all at 5.02 Å)", "energy_meV_per_magnetic_atom": 3.6}]}, "ground_state": {"method": "r²SCAN+U", "program": "dft", "energy_above_hull_meV_per_atom": 81}, "notes_on_the_results": {"notes": ["By their coarse meshes of k-points, the list's energies can be several meV off.", "The polarisation is averaged over about 0.1 eV, and is negative since it favours the minority spin.", "The magnetic order is undecided, since the lowest states are too close to rank with confidence. One of them has opposed spins and no net moment, and the values are for another.", "This is the lowest state found from 14 collinear starts. The list's distances and energies, per Cu or Rh atom, are from rougher runs with fewer k-points, on the structure relaxed from parallel spins. With the two compared states relaxed and with the full k-points, the best other state of short period (spins opposed in all of the Cu–Cu pairs at 3.11 Å, none of Cu–Rh at 3.56 Å and all at 5.02 Å) lies 3.8 meV per Cu or Rh atom higher. An order that turns over less often, as with two layers up and two down, or unevenly, as with one spin in four, lies closer to parallel spins, at +1.4 meV per Cu or Rh atom with the full k-points, but isn't counted as the best other state. The list leaves out further states, from +5.8 up.", "The electrons with a U may settle in several states, and this is the lowest that a search found in this cell.", "The crystal comes out as a metal with its U, which suits insulators: a U favours moments, and an order of charges or orbitals that would open a gap can be missed."]}}